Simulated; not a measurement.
{"formula": "SrCaCoF7", "space_group": "Pnma", "property": "phonon spectrum", "method": {"name": "harmonic phonons by finite displacements in r²SCAN+U", "program": "The DFT code for the forces and phonopy 4.13 for the interpolation, with our own scripts for the force constants and sums", "known_error": "In our tests of r²SCAN on magnetic insulators, mostly with a U, the highest optical frequency at Γ, without any longitudinal shift, was typically 1% from the measured one and at worst 35% (17 crystals), and the entropy, which lacks the spins' part, up to 22% too low (4)."}, "notes": ["The force constants are from frozen waves at 8 distinct wavevectors, on a superlattice that is at least 14 Å across.", "Its magnetic state has less symmetry than its space group, as has any distortion that comes with it, which can split modes, and where it makes two kinds of one named point, the softer is listed.", "The LO–TO splitting is from Born charges and ε∞ found by perturbation theory with PBEsol+U, on the crystal as relaxed in PBEsol+U, with a U of 3.32 eV on Co, so the longitudinal modes and the highest frequency are less sure than the rest.", "The optical frequencies at Γ are without the shift of the longitudinal modes.", "The sums over the modes are given whether or not the crystal survives to each temperature, and leave out anharmonicity, thermal expansion and the spins' part.", "An instability between the calculated wavevectors could be missed, as could a weak one to a uniform strain.", "The Debye temperature is that of a Debye spectrum with the same mean frequency, and can lie far from the usual one, which rests on the sound waves.", "The dispersion's lines are in the reciprocal axes of the conventional cell, and run from Γ up to the wave that doubles the primitive cell. A point with * is interpolated, which is least sure for the lowest branches, and can make a real mode imaginary. At ζ = 0 the longitudinal modes have their shift for that direction. Only the lowest and the highest modes are listed, and … stands for the rest.", "Wavevectors q are in the reciprocal axes of the conventional cell.", "The remaining notes are on the crystal's structure and ground state.", "In our tests on five chlorides and bromides, the gap in r²SCAN with a U was up to 1.5 eV too narrow. We have tested no fluoride, whose gap may be several eV too narrow.", "r²SCAN+U can choose the wrong magnetic order, or give one to a crystal that really has none."], "structure": {"cell": {"a": 7.923, "b": 7.282, "c": 9.875}, "sites": [["Sr", "4c", 0.1931, 0.25, 0.1099], ["Ca", "4c", 0.3789, 0.25, 0.7552], ["Co", "4c", 0.1795, 0.25, 0.4448], ["F", "4c", 0.1242, 0.25, 0.8625], ["F", "4c", 0.384, 0.25, 0.3566], ["F", "4c", 0.4638, 0.25, 0.9796], ["F", "8d", 0.1082, 0.0627, 0.3147], ["F", "8d", 0.2401, 0.5758, 0.0791]], "relaxed_in": "r²SCAN+U (U = 2.3 eV on Co)", "starting_structure": "a guess, made by putting other elements into another crystal's structure, and relaxing or resizing it with learned potentials"}, "values": {"has_imaginary_modes": false, "highest_frequency_cm-1": 617, "optical_frequencies_at_gamma_cm-1": [47, 52, 58, 63, 63, 64, 66, 76, 79, 87, 90, 93, 96, 101, 101, 103, 104, 107, 111, 121, 125, 125, 125, 134, 135, 136, 138, 142, 142, 150, 152, 159, 163, 164, 167, 169, 173, 177, 180, 186, 192, 194, 196, 202, 204, 207, 207, 214, 216, 218, 218, 220, 223, 223, 229, 237, 237, 240, 242, 243, 247, 248, 250, 251, 253, 257, 257, 260, 265, 266, 275, 276, 285, 286, 290, 293, 298, 300, 305, 312, 313, 318, 322, 322, 323, 325, 329, 334, 336, 350, 355, 360, 371, 374, 382, 399, 402, 404, 412, 428, 433, 435, 439, 455, 461, 469, 476, 503, 504, 534, 536, 537, 548, 562, 564, 571, 573], "highest_longitudinal_frequency_at_gamma_cm-1": 617, "frequencies_at_zone_boundary_cm-1": {"q = (1/2, 0, 0)": [34, 34, 44, 44, 57, 57, 67, 67, 67, 67, 84, 84, 87, 87, 92, 92, 105, 105, 110, 110, 115, 115, 124, 124, 129, 129, 139, 139, 144, 144, 149, 149, 154, 154, 155, 155, 164, 164, 165, 165, 181, 181, 195, 195, 204, 204, 209, 209, 212, 212, 215, 215, 222, 222, 226, 226, 233, 233, 233, 233, 241, 241, 246, 246, 248, 248, 250, 250, 251, 251, 264, 264, 266, 266, 274, 274, 285, 285, 289, 289, 301, 301, 312, 312, 312, 312, 326, 326, 335, 335, 342, 342, 355, 355, 372, 372, 376, 376, 401, 401, 405, 405, 430, 430, 430, 430, 462, 462, 465, 465, 515, 515, 542, 542, 547, 547, 574, 574, 599, 599], "q = (0, 1/2, 0)": [38, 38, 49, 49, 62, 62, 68, 68, 83, 83, 88, 88, 91, 91, 108, 108, 113, 113, 115, 115, 122, 122, 126, 126, 128, 128, 134, 134, 137, 137, 145, 145, 148, 148, 160, 160, 169, 169, 173, 173, 184, 184, 190, 190, 192, 192, 198, 198, 201, 201, 202, 202, 213, 213, 216, 216, 220, 220, 230, 230, 234, 234, 245, 245, 247, 247, 250, 250, 262, 262, 268, 268, 273, 273, 281, 281, 290, 290, 295, 295, 306, 306, 315, 315, 318, 318, 318, 318, 328, 328, 343, 343, 355, 355, 356, 356, 398, 398, 403, 403, 409, 409, 422, 422, 471, 471, 474, 474, 477, 477, 512, 512, 538, 538, 541, 541, 563, 563, 568, 568], "q = (0, 0, 1/2)": [41, 41, 43, 43, 62, 62, 63, 63, 67, 67, 73, 73, 85, 85, 88, 88, 100, 100, 109, 109, 116, 116, 122, 122, 131, 131, 136, 136, 146, 146, 146, 146, 148, 148, 157, 157, 158, 158, 165, 165, 178, 178, 178, 178, 196, 196, 199, 199, 202, 202, 211, 211, 222, 222, 224, 224, 226, 226, 237, 237, 244, 244, 250, 250, 252, 252, 257, 257, 258, 258, 266, 266, 272, 272, 283, 283, 293, 293, 300, 300, 309, 309, 311, 311, 321, 321, 328, 328, 329, 329, 334, 334, 346, 346, 382, 382, 385, 385, 386, 386, 412, 412, 438, 438, 444, 444, 455, 455, 491, 491, 504, 504, 534, 534, 552, 552, 568, 568, 574, 574], "q = (1/2, 0, 1/2)": [47, 47, 54, 54, 56, 56, 60, 60, 73, 73, 80, 80, 81, 81, 83, 83, 99, 99, 113, 113, 126, 126, 131, 131, 131, 131, 141, 141, 141, 141, 147, 147, 162, 162, 166, 166, 170, 170, 173, 173, 176, 176, 183, 183, 184, 184, 201, 201, 202, 202, 218, 218, 218, 218, 219, 219, 238, 238, 241, 241, 241, 241, 246, 246, 250, 250, 253, 253, 256, 256, 257, 257, 269, 269, 272, 272, 290, 290, 299, 299, 302, 302, 307, 307, 320, 320, 322, 322, 330, 330, 340, 340, 353, 353, 378, 378, 383, 383, 384, 384, 402, 402, 431, 431, 447, 447, 452, 452, 486, 486, 495, 495, 544, 544, 548, 548, 585, 585, 585, 585], "q = (0, 1/2, 1/2)": [51, 51, 56, 56, 59, 59, 74, 74, 85, 85, 86, 86, 93, 93, 95, 95, 109, 109, 117, 117, 121, 121, 127, 127, 135, 135, 141, 141, 142, 142, 145, 145, 148, 148, 155, 155, 159, 159, 167, 167, 178, 178, 188, 188, 188, 188, 200, 200, 200, 200, 207, 207, 211, 211, 215, 215, 228, 228, 233, 233, 234, 234, 240, 240, 246, 246, 257, 257, 257, 257, 271, 271, 279, 279, 286, 286, 287, 287, 292, 292, 315, 315, 315, 315, 318, 318, 323, 323, 328, 328, 330, 330, 345, 345, 364, 364, 406, 406, 409, 409, 416, 416, 417, 417, 450, 450, 459, 459, 496, 496, 507, 507, 540, 540, 544, 544, 562, 562, 568, 568], "q = (1/2, 1/2, 1/2)": [52, 52, 52, 52, 75, 75, 75, 75, 82, 82, 82, 82, 103, 103, 103, 103, 112, 112, 112, 112, 124, 124, 124, 124, 142, 142, 142, 142, 148, 148, 148, 148, 156, 156, 156, 156, 173, 173, 173, 173, 179, 179, 179, 179, 194, 194, 194, 194, 207, 207, 207, 207, 211, 211, 211, 211, 228, 228, 228, 228, 242, 242, 242, 242, 252, 252, 252, 252, 262, 262, 262, 262, 265, 265, 265, 265, 288, 288, 288, 288, 309, 309, 309, 309, 322, 322, 322, 322, 333, 333, 333, 333, 358, 358, 358, 358, 398, 398, 398, 398, 429, 429, 429, 429, 450, 450, 450, 450, 484, 484, 484, 484, 547, 547, 547, 547, 581, 581, 581, 581], "q = (1/2, 1/2, 0)": [56, 56, 56, 56, 71, 71, 71, 71, 78, 78, 78, 78, 105, 105, 105, 105, 119, 119, 119, 119, 125, 125, 125, 125, 134, 134, 134, 134, 146, 146, 146, 146, 157, 157, 157, 157, 163, 163, 163, 163, 188, 188, 188, 188, 195, 195, 195, 195, 208, 208, 208, 208, 216, 216, 216, 216, 232, 232, 232, 232, 237, 237, 237, 237, 250, 250, 250, 250, 261, 261, 261, 261, 274, 274, 274, 274, 287, 287, 287, 287, 301, 301, 301, 301, 322, 322, 322, 322, 340, 340, 340, 340, 353, 353, 353, 353, 394, 394, 394, 394, 422, 422, 423, 423, 464, 464, 464, 464, 482, 482, 482, 482, 546, 546, 546, 546, 582, 582, 582, 582]}, "dispersion_cm-1": {"(ζ, 0, 0)": {"ζ = 0": [0, 0, 0, 47, 52, 58, 63, 63, 64, 66, 76, 79, 87, 90, 93, 100, 101, "…", 548, 562, 564, 573, 617], "ζ = 1/4*": [18, 26, 42, 47, 54, 55, 64, 66, 70, 71, 74, 85, 86, 90, 91, "…", 548, 568, 569, 581, 612], "ζ = 1/2": [34, 34, 44, 44, 57, 57, 67, 67, 67, 67, 84, 84, 87, 87, 92, 92, 105, 105, 110, 110, 115, 115, 124, 124, 129, 129, 139, 139, 144, 144, "…", 515, 515, 542, 542, 547, 547, 574, 574, 599, 599]}, "(0, ζ, 0)": {"ζ = 0": [0, 0, 0, 47, 52, 58, 63, 63, 64, 66, 76, 79, 87, 90, 93, 96, 101, "…", 548, 562, 564, 571, 573], "ζ = 1/4*": [20, 29, 50, 51, 61, 63, 65, 66, 71, 80, 81, 88, 89, 93, 96, "…", 547, 564, 564, 566, 571], "ζ = 1/2": [38, 38, 49, 49, 62, 62, 68, 68, 83, 83, 88, 88, 91, 91, 108, 108, 113, 113, 115, 115, 121, 121, 126, 126, 128, 128, 134, 134, 137, 137, "…", 512, 512, 538, 538, 541, 541, 563, 563, 568, 568]}, "(0, 0, ζ)": {"ζ = 0": [0, 0, 0, 47, 52, 58, 63, 64, 64, 66, 76, 79, 87, 93, 96, 101, 101, "…", 556, 564, 571, 573, 574], "ζ = 1/4*": [22, 22, 48, 49, 56, 59, 61, 64, 65, 71, 71, 75, 78, 87, 96, "…", 555, 565, 570, 573, 574], "ζ = 1/2": [41, 41, 43, 43, 62, 62, 63, 63, 67, 67, 73, 73, 85, 85, 88, 88, 100, 100, 109, 109, 117, 117, 122, 122, 131, 131, 136, 136, 146, 146, "…", 504, 504, 535, 535, 552, 552, 568, 568, 574, 574]}}, "density_of_states": {"bin_width_cm-1": 40, "percent_of_modes": [0, 8, 9, 12, 10, 12, 12, 9, 7, 4, 4, 4, 3, 3, 3, 0]}, "mean_frequency_cm-1": 256, "mean_frequency_by_element_cm-1": {"Sr": 138, "Ca": 226, "Co": 286, "F": 273}, "debye_temperature_of_the_mean_frequency_K": 491, "widest_gap_cm-1": 6, "branch_groups": [{"branches": 116, "range_cm-1": [0, 556], "kinetic_energy_percent": {"F": 70, "Ca": 10, "Sr": 10}}, {"branches": 4, "range_cm-1": [562, 617], "kinetic_energy_percent": {"F": 77, "Co": 22}}], "zero_point_energy_meV_per_atom": 47.6, "vibrational_free_energy_meV_per_atom": {"50 K": 47, "100 K": 45, "200 K": 32, "298 K": 9, "600 K": -99, "1000 K": -301}, "vibrational_entropy_J_per_K_mol_atoms": {"50 K": 2.2, "100 K": 7.5, "200 K": 17.8, "298 K": 25.9, "600 K": 41.9, "1000 K": 54.4}, "isochoric_heat_capacity_J_per_K_mol_atoms": {"50 K": 4.5, "100 K": 11.1, "200 K": 18.6, "298 K": 21.5, "600 K": 24.0, "1000 K": 24.6}, "isochoric_specific_heat_at_298_K_J_per_g_K": 0.673, "mean_on_site_force_constant_N_per_m": {"Sr": 126, "Ca": 140, "Co": 374, "F": 106}, "rms_displacement_along_one_axis_at_298_K_Å": {"Sr": 0.101, "Ca": 0.092, "Co": 0.085, "F": 0.133}, "rms_displacement_along_one_axis_at_0_K_Å": {"Sr": 0.043, "Ca": 0.048, "Co": 0.04, "F": 0.069}, "rms_displacement_by_axis_at_298_K_Å": {"Sr": {"a": 0.119, "b": 0.086, "c": 0.093}, "Ca": {"a": 0.097, "b": 0.093, "c": 0.085}, "Co": {"a": 0.09, "b": 0.084, "c": 0.079}, "F": {"a": 0.144, "b": 0.13, "c": 0.125}}}, "ground_state": {"method": "r²SCAN+U", "program": "dft", "energy_above_hull_meV_per_atom": 5, "magnetic_order": "antiferromagnetic"}, "notes_on_the_results": {"notes": ["The zone's boundary is listed only where a wave doubles the cell. The softest mode there has 39% of its kinetic energy on F, 29% on Sr, 19% on Co and 13% on Ca, and moves the atoms mostly along b.", "The forces are those of its calculated antiferromagnetic order at 0 K."]}, "run_times": {"this_property": ["r²SCAN+U single point, 273 runs (spin-polarised): from 43 s (40 atoms, 32 k-points) to 8.0 min (80 atoms, 16 k-points) on 16 vCPUs, summing to 10 h.", "PBEsol+U single point, 2 runs (40 atoms, 24 k-points, spin-polarised): 24 to 31 s each on 16 vCPUs.", "PBEsol+U search for the lowest filling of the orbitals (40 atoms, 4 k-points, spin-polarised, light settings): 2.7 min on 4 vCPUs (AMD EPYC).", "PBEsol+U relaxation, 2 runs (40 atoms, spin-polarised): 55 s (24 k-points, 7 steps) and 76 s (72 k-points, 2 steps) on 16 vCPUs (AMD EPYC).", "PBEsol+U single point with band energies, 2 runs (40 atoms, 72 k-points, spin-polarised): 2.1 min (bands at 54 k-points) and 2.6 min (bands at 21 k-points) on 16 vCPUs.", "PBEsol+U DFPT permittivity and Born charges with their ground state (40 atoms, 36 k-points, 96-point k-mesh for the field's response in a reduced basis, spin-polarised): 8.0 min on 32 vCPUs (AMD EPYC).", "phonopy, phonon spectrum and thermal properties from given force constants (40 atoms): 18 s on 4 vCPUs (Intel Xeon).", "phonopy, phonon density of states from given force constants (40 atoms): 2 s on 4 vCPUs (Intel Xeon).", "phonopy, phonon dispersion from given force constants (40 atoms): 2 s on 4 vCPUs (Intel Xeon).", "Together these used 172 vCPU-hours."]}}